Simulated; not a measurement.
{"formula": "MgTi2CoIr2Al2", "space_group": "P-4m2", "property": "Bader charges", "method": {"name": "r²SCAN, with Bader's analysis of the density", "program": "our DFT code", "known_error": "In our tests on over 100 crystals, our DFT code's and VASP's mean charges of an element differed by 0.01 e in the median, and by about 0.3 e at most, in perchlorates, where our DFT code's match a calculation with all the electrons."}, "notes": ["Sites are numbered by element in the order of the structure's list, and are given only where an element's atoms differ by 0.05 e or more.", "A Bader charge is not an oxidation state: in a salt it's usually smaller, and in an alloy it also counts how the atoms share the space.", "Our own script averages the atoms' charges, and gives any maximum of the density on a bond between two like atoms of a non-metal or metalloid to those atoms.", "Electrons between the atoms, as in an electride, count as an atom's unless the density has a maximum there.", "The values leave out spin–orbit coupling.", "The remaining notes are on the crystal's structure and ground state.", "r²SCAN puts the magnetic metals Cr, Fe and Co too low in energy beside many of their compounds, so one that has been made can seem unstable, most of all where that element is among its competing phases.", "r²SCAN can give a metal moments that are too large, or that the real one lacks, and can choose the wrong order."], "structure": {"cell": {"a": 4.31, "c": 6.158}, "sites": [["Mg", "1a", 0, 0, 0], ["Ti", "2g", 0, 0.5, 0.2609], ["Co", "1c", 0.5, 0.5, 0.5], ["Ir", "1b", 0.5, 0.5, 0], ["Ir", "1d", 0, 0, 0.5], ["Al", "2g", 0, 0.5, 0.7382]], "relaxed_in": "r²SCAN", "starting_structure": "a calculated one from the Open Quantum Materials Database"}, "values": {"mean_charges_e": {"Mg": 1.56, "Ti": 1.39, "Co": -0.54, "Ir": -3.59, "Al": 1.69}, "charges_of_unlike_sites_e": {"Ir1": -3.68, "Ir2": -3.49}, "mean_basin_volumes_Å3": {"Mg": 5.2, "Ti": 9.7, "Co": 14.3, "Ir": 30.6, "Al": 7.1}}, "ground_state": {"method": "r²SCAN", "program": "our DFT code", "energy_above_hull_meV_per_atom": 38, "magnetic_order": "antiferromagnetic"}, "run_times": {"this_property": ["Our DFT code, r²SCAN single point with Bader charges (16 atoms, 384 k-points, spin-polarised): 65 s on 16 vCPUs (AMD EPYC)."]}}